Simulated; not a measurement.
{"formula": "Cs3P6N11", "space_group": "P4_132", "property": "refractive index and optical absorption", "method": {"name": "r²SCAN by independent particles, moved to HSE06's gap, without excitons, local fields, phonons or spin–orbit coupling", "program": "dft", "known_error": "In our tests on 54 crystals with direct gaps over 1.2 eV, it missed the refractive index measured below the gap by 3% on average, while Abbe numbers were about a quarter too high, and absorption near the edge was often only half the measured."}, "notes": ["The remaining notes are on the crystal's structure and ground state.", "The gap in r²SCAN is typically 20 to 30% too narrow, by our tests."], "values": {"refractive_index_at_long_wavelengths": 1.88, "electronic_permittivity": 3.55, "refractive_index_at_589_nm": 1.91, "abbe_number": 47, "onset_of_direct_absorption_at_1_per_μm_eV": 5.61, "onset_above_band_gap_eV": 0.12, "onset_of_direct_absorption_at_10_per_μm_eV": 6.64, "direct_absorption_at_589_nm_per_μm": 0, "efficiency_of_an_ideal_solar_cell_0.5_μm_thick_by_direct_absorption_percent": 0.0}, "structure": {"cell": {"a": 10.682}, "sites": [["Cs", "4a", 0.375, 0.375, 0.375], ["Cs", "8c", 0.7711, 0.7711, 0.7711], ["P", "24e", 0.0424, 0.4503, 0.1815], ["N", "8c", 0.1932, 0.1932, 0.1932], ["N", "12d", 0.125, 0.1829, 0.4329], ["N", "24e", 0.0076, 0.3354, 0.2744]], "relaxed_in": "r²SCAN", "starting_structure": "a calculated one from the Materials Project"}, "ground_state": {"method": "r²SCAN", "program": "dft", "energy_above_hull_meV_per_atom": 0, "magnetic_order": "none"}, "notes_on_the_results": {"notes": ["Every transition is moved up by 0.80 eV, which makes the least direct gap 5.49 eV, as in HSE06. That is also its band gap.", "The transition across r²SCAN's least direct gap, at Γ, is weak: its Kane energy 2|p|²/m is 0.91 eV, as a mean over polarisations. That is summed over the 4 transitions within about 0.03 eV of the lowest. The first transition at that point whose mean Kane energy is 1 eV or more lies 1.14 eV higher.", "Up to 12 eV, the mean ε₂, smoothed by 0.1 eV, has a peak of 4.8 at 9.2 eV.", "The onsets share the error of HSE06's gap. In our tests on crystals other than halides to which it gave 4 to 6 eV, HSE06 missed 14 measured band gaps by 0.4 eV on average, nearly always too narrow, and 28 edges of absorption by as much, either way."]}, "run_times": {"this_property": ["HSE06 single point with band energies (80 atoms, 4 k-points, bands at 2 k-points): 45 s on 32 vCPUs (AMD EPYC).", "r²SCAN single point with independent-particle optics (80 atoms, 3×3×3 k-mesh, 476 bands, k·p interpolation between the k-points): 87 s on 16 vCPUs (AMD EPYC).", "r²SCAN single point with independent-particle optics (80 atoms, 3×3×3 k-mesh, 1 k-point for the optics, 155 empty bands): 57 s on 16 vCPUs (AMD EPYC).", "Together these used 62 vCPU-minutes."]}}